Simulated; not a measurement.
{"formula": "ZrGeSb", "space_group": "P4/nmm", "property": "relaxed structure and formation energy", "method": {"name": "r²SCAN", "program": "dft", "known_error": "On compounds other than oxides and halides in our tests, it missed measured formation enthalpies by 0.06 eV per atom and volumes by 1.6% on average."}, "notes": ["A learned potential took the relaxation's first steps, and DFT finished it. No distortion of lower symmetry was looked for, except any that an order of spins or orbitals brings, so the crystal may be unstable against one.", "The values with spin–orbit coupling rest on a further run, with no atom moved. All the others leave it out.", "The hull is built from a list of measured and predicted phases of these elements, in the same method. Most of those were relaxed by a learned potential and then loosely by DFT, which in a few left the potential's cell as it was.", "In our tests the cohesive energies of 22 transition metals missed by 0.4 eV per atom on average, and a compound carries its elements' errors in proportion.", "The states at the Fermi level are averaged over about 0.1 eV.", "The formation energy is relative to ω-Zr (lower in r²SCAN than its usual form), diamond Ge and rhombohedral Sb.", "Our list of phases has no other structure of this formula, so none was compared."], "values": {"formation_energy_eV_per_atom": -0.649, "energy_above_hull_meV_per_atom": 0, "cohesive_energy_eV_per_atom": 4.69, "band_gap_eV": 0.0, "states_at_fermi_level_per_eV_per_atom": 0.32, "unenhanced_sommerfeld_coefficient_mJ_per_K2_per_mol_of_atoms": 0.75, "density_g_per_cm3": 7.46, "volume_Å3_per_atom": 21.2, "magnetic_order": "none", "formation_energy_with_spin_orbit_eV_per_atom": -0.649, "band_gap_with_spin_orbit_eV": 0.0, "states_at_fermi_level_with_spin_orbit_per_eV_per_atom": 0.32, "dimensions_of_bonding": 3, "is_polar": false, "nearest_neighbours_Å": {"Ge–Ge": 2.71, "Zr–Ge": 2.89, "Zr–Sb": 2.96}, "neighbours": {"Zr": "4 Ge at 2.89 Å and 5 Sb (4 at 2.96 and 1 at 3.14 Å)", "Ge": "4 Ge at 2.71 Å and 4 Zr at 2.89 Å", "Sb": "5 Zr (4 at 2.96 and 1 at 3.14 Å) and 4 Sb at 3.33 Å"}, "shortest_distances_of_other_pairs_Å": {"Zr–Zr": 3.83, "Ge–Sb": 3.88}, "lowest_mixture_of_other_formulas": [{"formula": "Zr4GeSb7", "space_group": "Pm", "share_of_atoms": 0.571, "formation_energy_eV_per_atom": -0.642, "structure_is_from": "the Materials Project"}, {"formula": "ZrGe2", "space_group": "Cmcm", "share_of_atoms": 0.429, "formation_energy_eV_per_atom": -0.625, "structure_is_from": "the Materials Project"}], "energy_above_that_mixture_meV_per_atom": -14}, "structure": {"origin_choice": 2, "cell": {"a": 3.826, "c": 8.687}, "sites": [["Zr", "2c", 0.25, 0.25, 0.2496], ["Ge", "2a", 0.75, 0.25, 0], ["Sb", "2c", 0.25, 0.25, 0.6113]], "relaxed_in": "r²SCAN", "before_relaxation": {"source": "a calculated one from the Materials Project", "space_group": "P4/nmm", "origin_choice": 2, "cell": {"a": 3.822, "c": 8.715}, "sites": [["Zr", "2c", 0.25, 0.25, 0.2494], ["Ge", "2a", 0.75, 0.25, 0], ["Sb", "2c", 0.25, 0.25, 0.6117]]}}, "notes_on_the_results": {"notes": ["The relaxed crystal is itself among the listed phases, one from the Materials Project, and the Materials Project or the COD lists a sample in its space group.", "No lower state came from starting with parallel spins."]}, "run_times": {"relaxation_and_ground_state": ["r²SCAN single point, 5 runs (6 atoms): from 3 s (256 k-points, light settings) to 11 s (256 k-points, spin-polarised, light settings) on 4 vCPUs (AMD EPYC), summing to 35 s.", "r²SCAN relaxation (6 atoms, 294 k-points, 6 steps): 18 s on 4 vCPUs (AMD EPYC).", "r²SCAN single point with band energies (6 atoms, 384 k-points, bands at 178 k-points): 9 s on 4 vCPUs (AMD EPYC).", "r²SCAN single point with density of states (6 atoms, 144 k-points, 1,152-point k-mesh for the density of states): 11 s on 4 vCPUs (Intel Xeon 6975P-C).", "r²SCAN+SOC single point with density of states (6 atoms, 144 k-points, 1,152-point k-mesh for the density of states): 55 s on 4 vCPUs (AMD EPYC 9R45).", "Together these used 8.5 vCPU-minutes."]}}